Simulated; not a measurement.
{"material": "amorphous Nd₀.₇Ca₀.₃O₁.₃₅ on GaN", "family": "amorphous insulators on GaN and silicon carbide", "design": {"channel": "GaN", "host": "Nd", "guest": "Ca", "share": 0.3, "nitrogen": 0}, "what": "one periodic stack of amorphous Nd₀.₇Ca₀.₃O₁.₃₅ and GaN(0001), with two interfaces", "formula": "Ca13Ga120Nd30H18N120O67", "method": "Quenched from the melt with the learned potential PET-MAD, and partly relaxed in r²SCAN (our DFT code) with the channel's inner planes held. The barriers use this stack's line-up, HSE06 edges for the channel, and dielectric-dependent PBE0 edges for the vibrating glass. The channel is two mirrored halves, whose backs are capped with hydrogen and face each other across a gap.", "check_against_measurements": {"summary": "Barriers for holes were compared with 18 photoemission values from three groups, mostly of simple oxides on GaN. A change of insulator within one group's values was 0.63 eV off, against 1.03 eV for predicting no change, but among the metal oxides alone it was hardly better than predicting no change. Barriers for electrons failed the same check (1.6 eV off, no better than no change), and oxynitrides, the interface's own dipole and the other properties are unchecked.", "properties": {"barrier for holes": {"bar": "missed, with an error in a change of 0.63 eV, where 0.5 was allowed and predicting no change gives 1.03", "least_change_taken_as_resolved": "0.65 eV"}}, "failed": {"barrier for electrons": "an error in a change of 1.63 eV, against a bar of 0.50 and 1.60 for predicting no change"}}, "known_limit": "Against 12 measured cases on GaN and SiC, ten of this method's conduction edges were within about 0.8 eV, as often high as low. MgO's was about 3 eV too low, and that of an oxide of Al and Ti 1.5 eV too high. So a change in the barrier for electrons between insulators was no better than predicting none. Where our DFT code holds a lanthanide's 4f shell in the core, it uses pslibrary's PAW files with an added f projector. That projector was set by agreement with VASP, so a repeat in VASP isn't wholly independent.", "caveats": ["The learned potential treated Nd as La. DFT has Nd with its 4f shell in the core, so the edges leave out any 4f levels.", "By our own rule, a cell is partly crystallised if its cations' strongest Bragg peak is over half a perfect crystal's. Glassy ones have 0.15 to 0.4 of it, and some lie between.", "The hybrid's gaps of these glasses can miss those of real films by about 2 eV either way. Silica's is 9.9 eV against a measured 8.9 (Afanas'ev and Stesmans, 2000), and MgO's barriers on GaN are 2.3 eV for holes and 0.1 for electrons, against a measured 1.2 and 2.8 (Supardan and colleagues, 2019)."], "quench_ps": 13.8, "partly_crystallised": false, "strongest_bragg_peak_of_the_cations": 0.322, "barriers_ev": {"electrons": 1.97, "holes": -0.163}, "r2scan_gap_at_one_k_point_ev": 1.454, "largest_force_left_ev_angstrom": 0.091, "structure_from_learned_potential": {"lattice_angstrom": [[9.567, 5.524, 0.0], [-9.567, 5.524, 0.0], [0.0, 0.0, 49.314]], "sites_fractional": [["Ga", 0.0056, 0.5003, 0.5707], ["Ga", 0.1633, 0.8266, 0.5718], ["Ga", 0.007, 0.0056, 0.5703], ["Ga", 0.1695, 0.3326, 0.5619], ["Ga", 0.3372, 0.6698, 0.5697], ["Ga", 0.3435, 0.1664, 0.5707], ["Ga", 0.4973, 0.4916, 0.5698], ["Ga", 0.6765, 0.8317, 0.5701], ["Ga", 0.5008, 0.0002, 0.5626], ["Ga", 0.6701, 0.3397, 0.5714], ["Ga", 0.8337, 0.6667, 0.5591], ["Ga", 0.8312, 0.1605, 0.5698], ["N", 0.169, 0.6658, 0.5564], ["N", 0.329, 0.9919, 0.556], ["N", 0.1762, 0.1682, 0.5559], ["N", 0.3357, 0.5024, 0.5557], ["N", 0.5088, 0.8351, 0.5566], ["N", 0.5047, 0.3321, 0.5556], ["N", 0.6622, 0.6604, 0.5549], ["N", 0.8383, 0.9994, 0.5559], ["N", 0.6683, 0.1708, 0.5567], ["N", 0.8395, 0.5004, 0.5556], ["N", 0.0028, 0.8365, 0.5561], ["N", 0.999, 0.3299, 0.5566], ["Ga", 0.1668, 0.6669, 0.5169], ["Ga", 0.3311, 0.9989, 0.516], ["Ga", 0.1681, 0.1653, 0.5158], ["Ga", 0.3352, 0.5019, 0.5156], ["Ga", 0.5011, 0.8323, 0.516], ["Ga", 0.5007, 0.333, 0.5166], ["Ga", 0.6634, 0.6659, 0.5151], ["Ga", 0.834, 0.9998, 0.5166], ["Ga", 0.6682, 0.1689, 0.5161], ["Ga", 0.8338, 0.497, 0.5155], ["Ga", 0.0035, 0.8366, 0.5156], ["Ga", 0.9984, 0.3331, 0.5159], ["N", 0.0, 0.5, 0.5033], ["N", 0.1667, 0.8333, 0.5033], ["N", 0.0, 0.0, 0.5033], ["N", 0.1667, 0.3333, 0.5033], ["N", 0.3333, 0.6667, 0.5033], ["N", 0.3333, 0.1667, 0.5033], ["N", 0.5, 0.5, 0.5033], ["N", 0.6667, 0.8333, 0.5033], ["N", 0.5, 0.0, 0.5033], ["N", 0.6667, 0.3333, 0.5033], ["N", 0.8333, 0.6667, 0.5033], ["N", 0.8333, 0.1667, 0.5033], ["Ga", 0.0, 0.5, 0.4636], ["Ga", 0.1667, 0.8333, 0.4636], ["Ga", 0.0, 0.0, 0.4636], ["Ga", 0.1667, 0.3333, 0.4636], ["Ga", 0.3333, 0.6667, 0.4636], ["Ga", 0.3333, 0.1667, 0.4636], ["Ga", 0.5, 0.5, 0.4636], ["Ga", 0.6667, 0.8333, 0.4636], ["Ga", 0.5, 0.0, 0.4636], ["Ga", 0.6667, 0.3333, 0.4636], ["Ga", 0.8333, 0.6667, 0.4636], ["Ga", 0.8333, 0.1667, 0.4636], ["N", 0.1667, 0.6667, 0.4506], ["N", 0.3333, 1.0, 0.4506], ["N", 0.1667, 0.1667, 0.4506], ["N", 0.3333, 0.5, 0.4506], ["N", 0.5, 0.8333, 0.4506], ["N", 0.5, 0.3333, 0.4506], ["N", 0.6667, 0.6667, 0.4506], ["N", 0.8333, 1.0, 0.4506], ["N", 0.6667, 0.1667, 0.4506], ["N", 0.8333, 0.5, 0.4506], ["N", 0.0, 0.8333, 0.4506], ["N", 1.0, 0.3333, 0.4506], ["Ga", 0.1667, 0.6667, 0.411], ["Ga", 0.3333, 1.0, 0.411], ["Ga", 0.1667, 0.1667, 0.411], ["Ga", 0.3333, 0.5, 0.411], ["Ga", 0.5, 0.8333, 0.411], ["Ga", 0.5, 0.3333, 0.411], ["Ga", 0.6667, 0.6667, 0.411], ["Ga", 0.8333, 1.0, 0.411], ["Ga", 0.6667, 0.1667, 0.411], ["Ga", 0.8333, 0.5, 0.411], ["Ga", 0.0, 0.8333, 0.411], ["Ga", 1.0, 0.3333, 0.411], ["N", 0.0, 0.5, 0.398], ["N", 0.1667, 0.8333, 0.398], ["N", 0.0, 0.0, 0.398], ["N", 0.1667, 0.3333, 0.398], ["N", 0.3333, 0.6667, 0.398], ["N", 0.3333, 0.1667, 0.398], ["N", 0.5, 0.5, 0.398], ["N", 0.6667, 0.8333, 0.398], ["N", 0.5, 0.0, 0.398], ["N", 0.6667, 0.3333, 0.398], ["N", 0.8333, 0.6667, 0.398], ["N", 0.8333, 0.1667, 0.398], ["Ga", 0.0, 0.5, 0.3583], ["Ga", 0.1667, 0.8333, 0.3583], ["Ga", 0.0, 0.0, 0.3583], ["Ga", 0.1667, 0.3333, 0.3583], ["Ga", 0.3333, 0.6667, 0.3583], ["Ga", 0.3333, 0.1667, 0.3583], ["Ga", 0.5, 0.5, 0.3583], ["Ga", 0.6667, 0.8333, 0.3583], ["Ga", 0.5, 0.0, 0.3583], ["Ga", 0.6667, 0.3333, 0.3583], ["Ga", 0.8333, 0.6667, 0.3583], ["Ga", 0.8333, 0.1667, 0.3583], ["N", 0.1667, 0.6667, 0.3453], ["N", 0.3333, 1.0, 0.3453], ["N", 0.1667, 0.1667, 0.3453], ["N", 0.3333, 0.5, 0.3453], ["N", 0.5, 0.8333, 0.3453], ["N", 0.5, 0.3333, 0.3453], ["N", 0.6667, 0.6667, 0.3453], ["N", 0.8333, 1.0, 0.3453], ["N", 0.6667, 0.1667, 0.3453], ["N", 0.8333, 0.5, 0.3453], ["N", 0.0, 0.8333, 0.3453], ["N", 1.0, 0.3333, 0.3453], ["H", 0.3333, 1.0, 0.3246], ["H", 0.1667, 0.1667, 0.3246], ["H", 0.3333, 0.5, 0.3246], ["H", 0.5, 0.8333, 0.3246], ["H", 0.6667, 0.6667, 0.3246], ["H", 0.6667, 0.1667, 0.3246], ["H", 0.8333, 0.5, 0.3246], ["H", 0.0, 0.8333, 0.3246], ["H", 1.0, 0.3333, 0.3246], ["Ga", 0.9923, 0.4956, 0.0097], ["Ga", 0.1648, 0.834, 0.998], ["Ga", 0.0035, 0.0079, 0.9978], ["Ga", 0.1628, 0.3396, 0.9984], ["Ga", 0.3348, 0.6661, 0.008], ["Ga", 0.3322, 0.16, 0.9976], ["Ga", 0.5025, 0.5025, 0.9994], ["Ga", 0.6688, 0.834, 0.0067], ["Ga", 0.5021, 0.005, 0.9981], ["Ga", 0.6606, 0.3344, 0.9995], ["Ga", 0.8374, 0.6763, 0.9986], ["Ga", 0.8283, 0.1688, 0.9986], ["N", 0.165, 0.6649, 0.0128], ["N", 0.3318, 0.9946, 0.0124], ["N", 0.169, 0.1741, 0.0115], ["N", 0.333, 0.4993, 0.0136], ["N", 0.5007, 0.8352, 0.0131], ["N", 0.4938, 0.332, 0.0129], ["N", 0.6684, 0.6676, 0.0138], ["N", 0.8336, 0.0039, 0.0124], ["N", 0.6652, 0.1698, 0.0132], ["N", 0.8301, 0.5053, 0.0131], ["N", 0.0039, 0.8407, 0.0124], ["N", 0.9962, 0.3304, 0.0142], ["Ga", 0.1668, 0.6692, 0.0544], ["Ga", 0.3334, 0.0003, 0.052], ["Ga", 0.168, 0.1674, 0.0515], ["Ga", 0.3333, 0.4968, 0.0535], ["Ga", 0.5013, 0.8364, 0.0542], ["Ga", 0.4982, 0.3318, 0.0522], ["Ga", 0.6667, 0.6649, 0.0535], ["Ga", 0.8362, 0.0026, 0.0529], ["Ga", 0.6667, 0.1674, 0.0523], ["Ga", 0.8291, 0.5003, 0.0536], ["Ga", 0.0008, 0.835, 0.052], ["Ga", 1.0, 0.3299, 0.0539], ["N", 0.0, 0.5, 0.0656], ["N", 0.1667, 0.8333, 0.0656], ["N", 0.0, 0.0, 0.0656], ["N", 0.1667, 0.3333, 0.0656], ["N", 0.3333, 0.6667, 0.0656], ["N", 0.3333, 0.1667, 0.0656], ["N", 0.5, 0.5, 0.0656], ["N", 0.6667, 0.8333, 0.0656], ["N", 0.5, 0.0, 0.0656], ["N", 0.6667, 0.3333, 0.0656], ["N", 0.8333, 0.6667, 0.0656], ["N", 0.8333, 0.1667, 0.0656], ["Ga", 0.0, 0.5, 0.1053], ["Ga", 0.1667, 0.8333, 0.1053], ["Ga", 0.0, 0.0, 0.1053], ["Ga", 0.1667, 0.3333, 0.1053], ["Ga", 0.3333, 0.6667, 0.1053], ["Ga", 0.3333, 0.1667, 0.1053], ["Ga", 0.5, 0.5, 0.1053], ["Ga", 0.6667, 0.8333, 0.1053], ["Ga", 0.5, 0.0, 0.1053], ["Ga", 0.6667, 0.3333, 0.1053], ["Ga", 0.8333, 0.6667, 0.1053], ["Ga", 0.8333, 0.1667, 0.1053], ["N", 0.1667, 0.6667, 0.1183], ["N", 0.3333, 1.0, 0.1183], ["N", 0.1667, 0.1667, 0.1183], ["N", 0.3333, 0.5, 0.1183], ["N", 0.5, 0.8333, 0.1183], ["N", 0.5, 0.3333, 0.1183], ["N", 0.6667, 0.6667, 0.1183], ["N", 0.8333, 1.0, 0.1183], ["N", 0.6667, 0.1667, 0.1183], ["N", 0.8333, 0.5, 0.1183], ["N", 0.0, 0.8333, 0.1183], ["N", 1.0, 0.3333, 0.1183], ["Ga", 0.1667, 0.6667, 0.158], ["Ga", 0.3333, 1.0, 0.158], ["Ga", 0.1667, 0.1667, 0.158], ["Ga", 0.3333, 0.5, 0.158], ["Ga", 0.5, 0.8333, 0.158], ["Ga", 0.5, 0.3333, 0.158], ["Ga", 0.6667, 0.6667, 0.158], ["Ga", 0.8333, 1.0, 0.158], ["Ga", 0.6667, 0.1667, 0.158], ["Ga", 0.8333, 0.5, 0.158], ["Ga", 0.0, 0.8333, 0.158], ["Ga", 1.0, 0.3333, 0.158], ["N", 0.0, 0.5, 0.171], ["N", 0.1667, 0.8333, 0.171], ["N", 0.0, 0.0, 0.171], ["N", 0.1667, 0.3333, 0.171], ["N", 0.3333, 0.6667, 0.171], ["N", 0.3333, 0.1667, 0.171], ["N", 0.5, 0.5, 0.171], ["N", 0.6667, 0.8333, 0.171], ["N", 0.5, 0.0, 0.171], ["N", 0.6667, 0.3333, 0.171], ["N", 0.8333, 0.6667, 0.171], ["N", 0.8333, 0.1667, 0.171], ["Ga", 0.0, 0.5, 0.2107], ["Ga", 0.1667, 0.8333, 0.2107], ["Ga", 0.0, 0.0, 0.2107], ["Ga", 0.1667, 0.3333, 0.2107], ["Ga", 0.3333, 0.6667, 0.2107], ["Ga", 0.3333, 0.1667, 0.2107], ["Ga", 0.5, 0.5, 0.2107], ["Ga", 0.6667, 0.8333, 0.2107], ["Ga", 0.5, 0.0, 0.2107], ["Ga", 0.6667, 0.3333, 0.2107], ["Ga", 0.8333, 0.6667, 0.2107], ["Ga", 0.8333, 0.1667, 0.2107], ["N", 0.1667, 0.6667, 0.2236], ["N", 0.3333, 1.0, 0.2236], ["N", 0.1667, 0.1667, 0.2236], ["N", 0.3333, 0.5, 0.2236], ["N", 0.5, 0.8333, 0.2236], ["N", 0.5, 0.3333, 0.2236], ["N", 0.6667, 0.6667, 0.2236], ["N", 0.8333, 1.0, 0.2236], ["N", 0.6667, 0.1667, 0.2236], ["N", 0.8333, 0.5, 0.2236], ["N", 0.0, 0.8333, 0.2236], ["N", 1.0, 0.3333, 0.2236], ["H", 0.3333, 1.0, 0.2443], ["H", 0.1667, 0.1667, 0.2443], ["H", 0.3333, 0.5, 0.2443], ["H", 0.5, 0.8333, 0.2443], ["H", 0.6667, 0.6667, 0.2443], ["H", 0.6667, 0.1667, 0.2443], ["H", 0.8333, 0.5, 0.2443], ["H", 0.0, 0.8333, 0.2443], ["H", 1.0, 0.3333, 0.2443], ["Nd", 0.6124, 0.2537, 0.8247], ["Nd", 0.3235, 0.5617, 0.8837], ["O", 0.2397, 0.9911, 0.7239], ["O", 0.405, 0.068, 0.8458], ["O", 0.1589, 0.385, 0.9623], ["O", 0.6695, 0.5697, 0.6545], ["O", 0.5703, 0.0155, 0.7174], ["O", 0.2608, 0.3308, 0.7622], ["Nd", 0.442, 0.7902, 0.6989], ["O", 0.311, 0.1904, 0.6658], ["O", 0.4379, 0.2525, 0.7984], ["Ca", 0.306, 0.8663, 0.8723], ["O", 0.6332, 0.3499, 0.8666], ["Nd", 0.1473, 0.4565, 0.7431], ["O", 0.6521, 0.3481, 0.9635], ["O", 0.8587, 0.4652, 0.8259], ["Nd", 0.6836, 0.9639, 0.8873], ["O", 0.8445, 0.2132, 0.8994], ["O", 0.6481, 0.8462, 0.6652], ["Nd", 0.1114, 0.5634, 0.8228], ["O", 0.8844, 0.4688, 0.9264], ["Nd", 0.6767, 0.2, 0.9348], ["Nd", 0.5618, 0.7427, 0.8241], ["Nd", 0.2444, 0.9923, 0.8101], ["O", 0.3335, 0.6957, 0.8451], ["O", 0.3407, 0.9018, 0.7828], ["O", 0.0775, 0.4631, 0.8675], ["Ca", 0.5109, 0.3239, 0.6349], ["O", 0.252, 0.6782, 0.7263], ["O", 0.904, 0.6743, 0.7147], ["Ca", 0.5158, 0.4328, 0.7624], ["O", 0.5069, 0.5241, 0.9632], ["O", 0.9275, 0.9468, 0.7113], ["O", 0.7106, 0.196, 0.7864], ["O", 0.8506, 0.6702, 0.8937], ["O", 0.3116, 0.5635, 0.6641], ["O", 0.5603, 0.725, 0.8775], ["O", 0.5097, 0.0096, 0.9019], ["Nd", 0.9987, 0.8671, 0.9321], ["Nd", 0.0884, 0.843, 0.6912], ["Ca", 0.985, 0.1805, 0.9332], ["O", 0.9124, 0.0856, 0.756], ["O", 0.707, 0.8058, 0.6055], ["Nd", 0.5095, 0.6488, 0.6337], ["O", 0.1497, 0.7898, 0.9616], ["Ca", 0.5508, 0.9888, 0.7647], ["O", 0.1059, 0.2691, 0.7133], ["O", 0.4751, 0.4698, 0.6059], ["O", 0.9416, 0.204, 0.6631], ["O", 0.2458, 0.6893, 0.9125], ["Ca", 0.6262, 0.558, 0.8721], ["Nd", 0.3576, 0.2091, 0.8772], ["O", 0.5844, 0.3407, 0.7249], ["Nd", 0.7954, 0.446, 0.6998], ["Nd", 0.0943, 0.5627, 0.9439], ["O", 0.0345, 0.8944, 0.7771], ["Ca", 0.8846, 0.6696, 0.8087], ["O", 0.3544, 0.6868, 0.6062], ["Nd", 0.4541, 0.1424, 0.6983], ["O", 0.9509, 0.8448, 0.6542], ["O", 0.0074, 0.0311, 0.9613], ["Nd", 0.7916, 0.8102, 0.7579], ["O", 0.6056, 0.7351, 0.7253], ["O", 0.1857, 0.2973, 0.903], ["Ca", 0.1904, 0.3136, 0.6719], ["O", 0.0361, 0.0334, 0.6064], ["Nd", 0.8685, 0.4611, 0.8796], ["O", 0.8076, 0.1383, 0.6063], ["Nd", 0.967, 0.8711, 0.8645], ["O", 0.4991, 0.4042, 0.9091], ["O", 0.9518, 0.563, 0.6594], ["O", 0.0056, 0.495, 0.6076], ["Nd", 0.8583, 0.1304, 0.7108], ["O", 0.0699, 0.3243, 0.8173], ["Ca", 0.2006, 0.0136, 0.6311], ["O", 0.4641, 0.5607, 0.7965], ["O", 0.9014, 0.3555, 0.728], ["O", 0.7674, 0.7297, 0.8371], ["O", 0.5212, 0.9998, 0.9622], ["O", 0.3906, 0.423, 0.8552], ["Nd", 0.8627, 0.1238, 0.7999], ["O", 0.839, 0.1929, 0.9625], ["Nd", 0.2959, 0.3488, 0.8118], ["Nd", 0.335, 0.3297, 0.9421], ["O", 0.6756, 0.8934, 0.7871], ["O", 0.1932, 0.9597, 0.8988], ["O", 0.0567, 0.5609, 0.7753], ["O", 0.747, 0.5804, 0.7723], ["O", 0.3775, 0.1499, 0.6056], ["Nd", 0.8351, 0.3117, 0.6362], ["O", 0.2863, 0.8563, 0.6696], ["O", 0.1289, 0.8035, 0.6083], ["O", 0.8433, 0.704, 0.9626], ["O", 0.9121, 0.9852, 0.9007], ["O", 0.704, 0.3842, 0.6075], ["Nd", 0.8624, 0.6442, 0.6268], ["O", 0.6516, 0.2705, 0.6673], ["O", 0.7952, 0.0498, 0.8455], ["O", 0.1511, 0.1141, 0.8457], ["Ca", 0.3386, 0.9376, 0.9348], ["Nd", 0.0215, 0.2272, 0.8664], ["Nd", 0.8565, 0.994, 0.6356], ["O", 0.0951, 0.7849, 0.8373], ["Ca", 0.6939, 0.5287, 0.9372], ["O", 0.3246, 0.131, 0.9608], ["Nd", 0.7434, 0.7376, 0.6908], ["Ca", 0.1627, 0.7827, 0.7546], ["Nd", 0.19, 0.6604, 0.6388], ["Nd", 0.1299, 0.1093, 0.7431], ["Ca", 0.8244, 0.4194, 0.7674]]}, "structure_after_r2scan": {"lattice_angstrom": [[9.567, 5.524, 0.0], [-9.567, 5.524, 0.0], [0.0, 0.0, 49.314]], "sites_fractional": [["Ga", 0.0054, 0.4972, 0.5718], ["Ga", 0.1571, 0.8222, 0.5719], ["Ga", 0.0039, 0.0046, 0.5713], ["Ga", 0.1678, 0.3321, 0.5633], ["Ga", 0.3346, 0.6699, 0.571], ["Ga", 0.3414, 0.1647, 0.5713], ["Ga", 0.4944, 0.491, 0.5709], ["Ga", 0.6732, 0.8306, 0.5708], ["Ga", 0.4986, 0.0002, 0.5643], ["Ga", 0.6694, 0.3408, 0.572], ["Ga", 0.8332, 0.6663, 0.5603], ["Ga", 0.8283, 0.1587, 0.5706], ["N", 0.1669, 0.6637, 0.5566], ["N", 0.326, 0.9895, 0.5564], ["N", 0.1742, 0.1674, 0.5564], ["N", 0.3334, 0.5025, 0.5562], ["N", 0.5064, 0.8349, 0.5569], ["N", 0.5028, 0.3319, 0.5561], ["N", 0.6611, 0.6593, 0.5555], ["N", 0.8354, 0.9978, 0.5562], ["N", 0.6661, 0.1707, 0.5569], ["N", 0.84, 0.5005, 0.556], ["N", 0.0004, 0.8368, 0.5558], ["N", 0.9966, 0.3267, 0.5564], ["Ga", 0.1667, 0.6665, 0.5174], ["Ga", 0.3309, 0.9984, 0.5166], ["Ga", 0.168, 0.1655, 0.5165], ["Ga", 0.3347, 0.5019, 0.5164], ["Ga", 0.5009, 0.8325, 0.5167], ["Ga", 0.5006, 0.3331, 0.5172], ["Ga", 0.6634, 0.6656, 0.5158], ["Ga", 0.8339, 0.9998, 0.5171], ["Ga", 0.6676, 0.1687, 0.5167], ["Ga", 0.8342, 0.4974, 0.5161], ["Ga", 0.0029, 0.8366, 0.516], ["Ga", 0.9982, 0.3326, 0.5165], ["N", 0.0, 0.5, 0.5033], ["N", 0.1667, 0.8333, 0.5033], ["N", 0.0, 0.0, 0.5033], ["N", 0.1667, 0.3333, 0.5033], ["N", 0.3333, 0.6667, 0.5033], ["N", 0.3333, 0.1667, 0.5033], ["N", 0.5, 0.5, 0.5033], ["N", 0.6667, 0.8333, 0.5033], ["N", 0.5, 0.0, 0.5033], ["N", 0.6667, 0.3333, 0.5033], ["N", 0.8333, 0.6667, 0.5033], ["N", 0.8333, 0.1667, 0.5033], ["Ga", 0.0, 0.5, 0.4636], ["Ga", 0.1667, 0.8333, 0.4636], ["Ga", 0.0, 0.0, 0.4636], ["Ga", 0.1667, 0.3333, 0.4636], ["Ga", 0.3333, 0.6667, 0.4636], ["Ga", 0.3333, 0.1667, 0.4636], ["Ga", 0.5, 0.5, 0.4636], ["Ga", 0.6667, 0.8333, 0.4636], ["Ga", 0.5, 0.0, 0.4636], ["Ga", 0.6667, 0.3333, 0.4636], ["Ga", 0.8333, 0.6667, 0.4636], ["Ga", 0.8333, 0.1667, 0.4636], ["N", 0.1667, 0.6667, 0.4506], ["N", 0.3333, 1.0, 0.4506], ["N", 0.1667, 0.1667, 0.4506], ["N", 0.3333, 0.5, 0.4506], ["N", 0.5, 0.8333, 0.4506], ["N", 0.5, 0.3333, 0.4506], ["N", 0.6667, 0.6667, 0.4506], ["N", 0.8333, 1.0, 0.4506], ["N", 0.6667, 0.1667, 0.4506], ["N", 0.8333, 0.5, 0.4506], ["N", 0.0, 0.8333, 0.4506], ["N", 1.0, 0.3333, 0.4506], ["Ga", 0.1667, 0.6667, 0.411], ["Ga", 0.3333, 1.0, 0.411], ["Ga", 0.1667, 0.1667, 0.411], ["Ga", 0.3333, 0.5, 0.411], ["Ga", 0.5, 0.8333, 0.411], ["Ga", 0.5, 0.3333, 0.411], ["Ga", 0.6667, 0.6667, 0.411], ["Ga", 0.8333, 1.0, 0.411], ["Ga", 0.6667, 0.1667, 0.411], ["Ga", 0.8333, 0.5, 0.411], ["Ga", 0.0, 0.8333, 0.411], ["Ga", 1.0, 0.3333, 0.411], ["N", 0.0, 0.5, 0.398], ["N", 0.1667, 0.8333, 0.398], ["N", 0.0, 0.0, 0.398], ["N", 0.1667, 0.3333, 0.398], ["N", 0.3333, 0.6667, 0.398], ["N", 0.3333, 0.1667, 0.398], ["N", 0.5, 0.5, 0.398], ["N", 0.6667, 0.8333, 0.398], ["N", 0.5, 0.0, 0.398], ["N", 0.6667, 0.3333, 0.398], ["N", 0.8333, 0.6667, 0.398], ["N", 0.8333, 0.1667, 0.398], ["Ga", 0.0, 0.5, 0.3583], ["Ga", 0.1667, 0.8333, 0.3583], ["Ga", 0.0, 0.0, 0.3583], ["Ga", 0.1667, 0.3333, 0.3583], ["Ga", 0.3333, 0.6667, 0.3583], ["Ga", 0.3333, 0.1667, 0.3583], ["Ga", 0.5, 0.5, 0.3583], ["Ga", 0.6667, 0.8333, 0.3583], ["Ga", 0.5, 0.0, 0.3583], ["Ga", 0.6667, 0.3333, 0.3583], ["Ga", 0.8333, 0.6667, 0.3583], ["Ga", 0.8333, 0.1667, 0.3583], ["N", 0.1667, 0.6667, 0.3453], ["N", 0.3333, 1.0, 0.3453], ["N", 0.1667, 0.1667, 0.3453], ["N", 0.3333, 0.5, 0.3453], ["N", 0.5, 0.8333, 0.3453], ["N", 0.5, 0.3333, 0.3453], ["N", 0.6667, 0.6667, 0.3453], ["N", 0.8333, 1.0, 0.3453], ["N", 0.6667, 0.1667, 0.3453], ["N", 0.8333, 0.5, 0.3453], ["N", 0.0, 0.8333, 0.3453], ["N", 1.0, 0.3333, 0.3453], ["H", 0.3333, 1.0, 0.3246], ["H", 0.1667, 0.1667, 0.3246], ["H", 0.3333, 0.5, 0.3246], ["H", 0.5, 0.8333, 0.3246], ["H", 0.6667, 0.6667, 0.3246], ["H", 0.6667, 0.1667, 0.3246], ["H", 0.8333, 0.5, 0.3246], ["H", 0.0, 0.8333, 0.3246], ["H", 1.0, 0.3333, 0.3246], ["Ga", 0.9936, 0.4966, 0.0082], ["Ga", 0.1642, 0.8324, 0.9966], ["Ga", 0.0037, 0.0065, 0.9966], ["Ga", 0.1624, 0.3418, 0.9977], ["Ga", 0.3344, 0.6653, 0.0064], ["Ga", 0.3318, 0.1635, 0.9969], ["Ga", 0.5023, 0.5013, 0.9989], ["Ga", 0.6685, 0.834, 0.0055], ["Ga", 0.5021, 0.0071, 0.9972], ["Ga", 0.6606, 0.3331, 0.9985], ["Ga", 0.8377, 0.6755, 0.9974], ["Ga", 0.8278, 0.1683, 0.9977], ["N", 0.1659, 0.6659, 0.013], ["N", 0.3306, 0.9958, 0.0117], ["N", 0.1671, 0.1748, 0.0112], ["N", 0.3335, 0.4997, 0.0135], ["N", 0.5002, 0.8354, 0.0126], ["N", 0.4955, 0.3324, 0.0128], ["N", 0.6688, 0.6679, 0.0132], ["N", 0.8339, 0.0034, 0.012], ["N", 0.6658, 0.1696, 0.013], ["N", 0.8307, 0.5048, 0.0127], ["N", 0.004, 0.8395, 0.0119], ["N", 0.9957, 0.331, 0.0138], ["Ga", 0.1668, 0.6691, 0.0538], ["Ga", 0.333, 0.0002, 0.0512], ["Ga", 0.1676, 0.1676, 0.0509], ["Ga", 0.3333, 0.4972, 0.0529], ["Ga", 0.5009, 0.8362, 0.0534], ["Ga", 0.4984, 0.3318, 0.0517], ["Ga", 0.667, 0.6651, 0.0528], ["Ga", 0.8362, 0.0026, 0.0522], ["Ga", 0.6667, 0.1674, 0.0518], ["Ga", 0.8294, 0.5003, 0.0528], ["Ga", 0.0009, 0.835, 0.0513], ["Ga", 0.9997, 0.3303, 0.0532], ["N", 0.0, 0.5, 0.0656], ["N", 0.1667, 0.8333, 0.0656], ["N", 0.0, 0.0, 0.0656], ["N", 0.1667, 0.3333, 0.0656], ["N", 0.3333, 0.6667, 0.0656], ["N", 0.3333, 0.1667, 0.0656], ["N", 0.5, 0.5, 0.0656], ["N", 0.6667, 0.8333, 0.0656], ["N", 0.5, 0.0, 0.0656], ["N", 0.6667, 0.3333, 0.0656], ["N", 0.8333, 0.6667, 0.0656], ["N", 0.8333, 0.1667, 0.0656], ["Ga", 0.0, 0.5, 0.1053], ["Ga", 0.1667, 0.8333, 0.1053], ["Ga", 0.0, 0.0, 0.1053], ["Ga", 0.1667, 0.3333, 0.1053], ["Ga", 0.3333, 0.6667, 0.1053], ["Ga", 0.3333, 0.1667, 0.1053], ["Ga", 0.5, 0.5, 0.1053], ["Ga", 0.6667, 0.8333, 0.1053], ["Ga", 0.5, 0.0, 0.1053], ["Ga", 0.6667, 0.3333, 0.1053], ["Ga", 0.8333, 0.6667, 0.1053], ["Ga", 0.8333, 0.1667, 0.1053], ["N", 0.1667, 0.6667, 0.1183], ["N", 0.3333, 1.0, 0.1183], ["N", 0.1667, 0.1667, 0.1183], ["N", 0.3333, 0.5, 0.1183], ["N", 0.5, 0.8333, 0.1183], ["N", 0.5, 0.3333, 0.1183], ["N", 0.6667, 0.6667, 0.1183], ["N", 0.8333, 1.0, 0.1183], ["N", 0.6667, 0.1667, 0.1183], ["N", 0.8333, 0.5, 0.1183], ["N", 0.0, 0.8333, 0.1183], ["N", 1.0, 0.3333, 0.1183], ["Ga", 0.1667, 0.6667, 0.158], ["Ga", 0.3333, 1.0, 0.158], ["Ga", 0.1667, 0.1667, 0.158], ["Ga", 0.3333, 0.5, 0.158], ["Ga", 0.5, 0.8333, 0.158], ["Ga", 0.5, 0.3333, 0.158], ["Ga", 0.6667, 0.6667, 0.158], ["Ga", 0.8333, 1.0, 0.158], ["Ga", 0.6667, 0.1667, 0.158], ["Ga", 0.8333, 0.5, 0.158], ["Ga", 0.0, 0.8333, 0.158], ["Ga", 1.0, 0.3333, 0.158], ["N", 0.0, 0.5, 0.171], ["N", 0.1667, 0.8333, 0.171], ["N", 0.0, 0.0, 0.171], ["N", 0.1667, 0.3333, 0.171], ["N", 0.3333, 0.6667, 0.171], ["N", 0.3333, 0.1667, 0.171], ["N", 0.5, 0.5, 0.171], ["N", 0.6667, 0.8333, 0.171], ["N", 0.5, 0.0, 0.171], ["N", 0.6667, 0.3333, 0.171], ["N", 0.8333, 0.6667, 0.171], ["N", 0.8333, 0.1667, 0.171], ["Ga", 0.0, 0.5, 0.2107], ["Ga", 0.1667, 0.8333, 0.2107], ["Ga", 0.0, 0.0, 0.2107], ["Ga", 0.1667, 0.3333, 0.2107], ["Ga", 0.3333, 0.6667, 0.2107], ["Ga", 0.3333, 0.1667, 0.2107], ["Ga", 0.5, 0.5, 0.2107], ["Ga", 0.6667, 0.8333, 0.2107], ["Ga", 0.5, 0.0, 0.2107], ["Ga", 0.6667, 0.3333, 0.2107], ["Ga", 0.8333, 0.6667, 0.2107], ["Ga", 0.8333, 0.1667, 0.2107], ["N", 0.1667, 0.6667, 0.2236], ["N", 0.3333, 1.0, 0.2236], ["N", 0.1667, 0.1667, 0.2236], ["N", 0.3333, 0.5, 0.2236], ["N", 0.5, 0.8333, 0.2236], ["N", 0.5, 0.3333, 0.2236], ["N", 0.6667, 0.6667, 0.2236], ["N", 0.8333, 1.0, 0.2236], ["N", 0.6667, 0.1667, 0.2236], ["N", 0.8333, 0.5, 0.2236], ["N", 0.0, 0.8333, 0.2236], ["N", 1.0, 0.3333, 0.2236], ["H", 0.3333, 1.0, 0.2443], ["H", 0.1667, 0.1667, 0.2443], ["H", 0.3333, 0.5, 0.2443], ["H", 0.5, 0.8333, 0.2443], ["H", 0.6667, 0.6667, 0.2443], ["H", 0.6667, 0.1667, 0.2443], ["H", 0.8333, 0.5, 0.2443], ["H", 0.0, 0.8333, 0.2443], ["H", 1.0, 0.3333, 0.2443], ["Nd", 0.5841, 0.2569, 0.8243], ["Nd", 0.3056, 0.5621, 0.8794], ["O", 0.2318, 0.0095, 0.7237], ["O", 0.3912, 0.0694, 0.8462], ["O", 0.1615, 0.3983, 0.9623], ["O", 0.6539, 0.5663, 0.6554], ["O", 0.5511, 0.0058, 0.7175], ["O", 0.2514, 0.3491, 0.7607], ["Nd", 0.4413, 0.7777, 0.7017], ["O", 0.3033, 0.1875, 0.6661], ["O", 0.3947, 0.2325, 0.8005], ["Ca", 0.2874, 0.8631, 0.8702], ["O", 0.6311, 0.3608, 0.8654], ["Nd", 0.1247, 0.4527, 0.7424], ["O", 0.6561, 0.3443, 0.9627], ["O", 0.8441, 0.4688, 0.8219], ["Nd", 0.6809, 0.959, 0.8864], ["O", 0.8412, 0.1942, 0.8997], ["O", 0.637, 0.8379, 0.6659], ["Nd", 0.0916, 0.557, 0.8209], ["O", 0.8729, 0.4584, 0.9224], ["Nd", 0.6848, 0.201, 0.9324], ["Nd", 0.5512, 0.7451, 0.8232], ["Nd", 0.2251, 0.9935, 0.8108], ["O", 0.317, 0.6896, 0.8414], ["O", 0.3215, 0.9047, 0.7829], ["O", 0.0594, 0.4637, 0.8657], ["Ca", 0.5058, 0.323, 0.6358], ["O", 0.246, 0.6747, 0.7268], ["O", 0.8979, 0.6737, 0.7102], ["Ca", 0.5117, 0.4878, 0.7546], ["O", 0.5029, 0.5203, 0.9629], ["O", 0.9023, 0.9406, 0.7139], ["O", 0.6876, 0.1962, 0.7887], ["O", 0.848, 0.6783, 0.893], ["O", 0.3089, 0.5749, 0.6644], ["O", 0.5418, 0.7243, 0.8752], ["O", 0.5202, 0.0146, 0.9027], ["Nd", 0.9902, 0.8578, 0.929], ["Nd", 0.0779, 0.8646, 0.6919], ["Ca", 0.978, 0.1655, 0.9315], ["O", 0.9061, 0.1006, 0.757], ["O", 0.6958, 0.8017, 0.6063], ["Nd", 0.5011, 0.6497, 0.6347], ["O", 0.1489, 0.7797, 0.9608], ["Ca", 0.5321, 0.993, 0.7656], ["O", 0.0917, 0.2648, 0.7124], ["O", 0.4643, 0.4679, 0.6067], ["O", 0.9241, 0.1926, 0.6631], ["O", 0.2372, 0.6888, 0.9096], ["Ca", 0.6069, 0.5571, 0.8716], ["Nd", 0.3346, 0.2079, 0.876], ["O", 0.5727, 0.3528, 0.7216], ["Nd", 0.7853, 0.4428, 0.699], ["Nd", 0.0862, 0.5575, 0.9402], ["O", 0.0235, 0.9107, 0.7772], ["Ca", 0.8697, 0.6754, 0.8076], ["O", 0.3502, 0.6927, 0.6073], ["Nd", 0.4478, 0.1473, 0.6989], ["O", 0.9305, 0.8448, 0.6555], ["O", 0.0031, 0.0194, 0.9603], ["Nd", 0.7898, 0.8317, 0.758], ["O", 0.5814, 0.7054, 0.726], ["O", 0.1767, 0.2959, 0.902], ["Ca", 0.1804, 0.3096, 0.6719], ["O", 0.027, 0.0295, 0.6074], ["Nd", 0.8633, 0.4855, 0.876], ["O", 0.7953, 0.1313, 0.6066], ["Nd", 0.9452, 0.8772, 0.8618], ["O", 0.4863, 0.4, 0.9082], ["O", 0.9338, 0.5406, 0.657], ["O", 0.0126, 0.4766, 0.6079], ["Nd", 0.8496, 0.1324, 0.7107], ["O", 0.0571, 0.323, 0.8167], ["Ca", 0.1965, 0.0024, 0.632], ["O", 0.4626, 0.5675, 0.7951], ["O", 0.8825, 0.3511, 0.7275], ["O", 0.749, 0.726, 0.8367], ["O", 0.5207, 0.0041, 0.9615], ["O", 0.3745, 0.4205, 0.8537], ["Nd", 0.8437, 0.1293, 0.8002], ["O", 0.8403, 0.1901, 0.9617], ["Nd", 0.2892, 0.3608, 0.8095], ["Nd", 0.3276, 0.3346, 0.9405], ["O", 0.6638, 0.9001, 0.7871], ["O", 0.1916, 0.9643, 0.8996], ["O", 0.0443, 0.5586, 0.774], ["O", 0.7432, 0.6018, 0.7692], ["O", 0.3752, 0.1439, 0.6059], ["Nd", 0.8279, 0.3071, 0.6365], ["O", 0.2411, 0.8566, 0.6644], ["O", 0.104, 0.787, 0.6075], ["O", 0.842, 0.6944, 0.9614], ["O", 0.8974, 0.9677, 0.9015], ["O", 0.7049, 0.3924, 0.6077], ["Nd", 0.8496, 0.6416, 0.6294], ["O", 0.6455, 0.266, 0.667], ["O", 0.8002, 0.0392, 0.8456], ["O", 0.1305, 0.1084, 0.8467], ["Ca", 0.34, 0.9367, 0.933], ["Nd", 0.0117, 0.2317, 0.8651], ["Nd", 0.8423, 0.9873, 0.6363], ["O", 0.0753, 0.7831, 0.8378], ["Ca", 0.6872, 0.5194, 0.9361], ["O", 0.3218, 0.1447, 0.9604], ["Nd", 0.7324, 0.7303, 0.6914], ["Ca", 0.1554, 0.783, 0.754], ["Nd", 0.177, 0.6561, 0.6396], ["Nd", 0.1223, 0.1219, 0.7447], ["Ca", 0.8085, 0.4239, 0.7688]]}, "definitions": "The barrier for holes is the channel's valence edge less the insulator's, and that for electrons is the insulator's conduction edge less the channel's. By our own rule, the glass's valence edge passes over one filled level for every 20 anions, which in oxides usually puts it 0.2 to 0.7 eV under the highest, and with nitrogen can put it further. Its conduction edge passes over up to as many empty levels that are spread over fewer than ten atoms.", "run_times": ["r²SCAN and HSE06 on the channel's crystal in our DFT code (4 atoms): 11 s on 16 vCPUs (Intel Xeon).", "melt, quench and vibrations of the glass with PET-MAD, 6 runs (94 atoms): 1,432 to 1,549 s each on 4 vCPUs (AMD EPYC).", "r²SCAN relaxation of the glass in our DFT code, 6 runs (94 atoms): 232 to 906 s each on 16 vCPUs (AMD EPYC, Intel Xeon).", "levels of the glass in our DFT code, once with HSE06 and twice with dielectric-dependent PBE0, 6 runs (94 atoms): 239 to 654 s each on 16 vCPUs (AMD EPYC, Intel Xeon).", "melt and quench of the insulator on the channel with PET-MAD, 10 runs (278 atoms): 855 to 1,534 s each on 16 vCPUs (AMD EPYC, Intel Xeon).", "r²SCAN relaxation of the stack in our DFT code, 10 runs (368 atoms): 511 to 2,092 s each on 16 vCPUs (AMD EPYC, Intel Xeon)."]}